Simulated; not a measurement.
{"formula": "Ba4FePu3O12", "space_group": "P-1", "property": "effective masses", "method": {"name": "r²SCAN+U without spin–orbit coupling or phonons, as the bare bands' conductivity masses, averaged over each edge's carriers at 300 K", "program": "The DFT code and BoltzTraP2 26.3.1"}, "notes": ["A carrier's mass is the harmonic mean over directions.", "The distance to the next band is the least at one k-point, among the states within 0.1 eV of the edge.", "A density-of-states mass is that of one band with both spins which would hold as many carriers.", "The moments are held in their order, which a real crystal may have lost at 300 K. Another order, even of nearly the same energy, can halve or double a heavy mass.", "The calculated cell is nearly 2 copies of a smaller one. That folds the bands, so the next band can be the same one, brought from another wavevector.", "These masses can depend strongly on the U, and with the same U two codes differed by a quarter in one of our tests. Real carriers in such a crystal may hop as small polarons, which are left out.", "In reality an actinide's 5f bands are much changed by spin–orbit coupling and by correlation, which are left out, so the figures for any edge that is made of them are only a rough guide.", "The remaining notes are on the crystal's structure and ground state.", "The crystal's structure is within 0.1 Å of space group C2/m.", "A partly filled 5f shell has several states in r²SCAN, and a calculation can end in one that is up to 0.1 eV per atom above the lowest, with another gap and another ranking of the magnetic orders. An order of the 5f electrons can distort a crystal far more here than it really does: in our tests it strained a cubic one by 3.5%.", "r²SCAN puts the filled 5f levels of plutonium too high and the empty ones too low, so the real gap may be much wider than r²SCAN's, as it was by 1.5 to 2 eV in our tests of three dioxides.", "With spin–orbit coupling a gap in r²SCAN+U is usually too narrow, so it needn't be nearer the real one than the gap without.", "r²SCAN+U can choose the wrong magnetic order, or give one to a crystal that really has none."], "caution": "Some of these results are doubtful; see the notes after them.", "values": {"electron_mass_mₑ": 23, "electron_masses_by_direction_mₑ": {"at 16° from b": 13, "at 21° from [011]": 28, "at 8° from the normal to the bc plane": 49}, "electron_density_of_states_mass_mₑ": 8.9, "effective_density_of_conduction_states_at_300_K_per_cm3": 6.7e+20, "distance_to_the_next_conduction_band_of_its_spin_eV": 0.0, "distance_to_the_conduction_bottom_of_the_other_spin_eV": 0.7, "hole_mass_mₑ": 8.1, "hole_masses_by_direction_mₑ": {"at 6° from [101]": 5.4, "at 10° from [110]": 7.3, "at 10° from [011]": 22}, "hole_density_of_states_mass_mₑ": 5.2, "effective_density_of_valence_states_at_300_K_per_cm3": 3e+20, "distance_to_the_next_valence_band_of_its_spin_eV": 0.0, "distance_to_the_valence_top_of_the_other_spin_eV": 0.3}, "structure": {"cell": {"a": 7.447, "b": 7.448, "c": 7.457, "alpha": 109.48, "beta": 110.69, "gamma": 108.01}, "sites": [["Ba", "1a", 0, 0, 0], ["Ba", "1e", 0.5, 0.5, 0], ["Ba", "1f", 0.5, 0, 0.5], ["Ba", "1g", 0, 0.5, 0.5], ["Fe", "1b", 0, 0, 0.5], ["Pu", "1c", 0, 0.5, 0], ["Pu", "1d", 0.5, 0, 0], ["Pu", "1h", 0.5, 0.5, 0.5], ["O", "2i", 0.0355, 0.2631, 0.8014], ["O", "2i", 0.2419, 0.9702, 0.7104], ["O", "2i", 0.2476, 0.7449, 0.9966], ["O", "2i", 0.2518, 0.5508, 0.2987], ["O", "2i", 0.2627, 0.2659, 0.4998], ["O", "2i", 0.4562, 0.2527, 0.2103]], "relaxed_in": "r²SCAN+U (U = 2.5 eV on Fe)", "starting_structure": "a calculated one from the Alexandria database"}, "ground_state": {"method": "r²SCAN+U", "program": "dft", "energy_above_hull_meV_per_atom": 46, "magnetic_order": "ferromagnetic"}, "notes_on_the_results": {"notes": ["The gap of these bands, 0.68 eV, is well under HSE06's, 1.72, so their edges may be other states than the real ones, or have other shapes.", "The remaining notes are on the crystal's structure and ground state.", "The crystal's relaxation began in space group Im-3m with 20 atoms in the primitive cell, and didn't keep that symmetry.", "The ground state's moments on plutonium are the spins alone, without the orbital moments that spin–orbit coupling brings. The real moments on plutonium, and their order, may be quite different, or they may vanish."], "on_the_method": {"known_error": "We have no test on magnets or on bands as narrow as its electrons' and holes', whose masses depend strongly on the functional and the U, and whose real carriers often hop as small polarons."}}, "run_times": {"this_property": ["r²SCAN+U single point with band energies, 4 runs (20 atoms, 5×5×5 k-mesh, spin-polarised): from 20 min (bands at 320 k-points) to 33 min (bands at 92 k-points) on 16 vCPUs (Intel Xeon), summing to 1.8 h.", "BoltzTraP2, band interpolation and Boltzmann transport (20 atoms, 11 bands, 355 irreducible k-points): 6 s on 4 vCPUs (Intel Xeon).", "Together these used 29 vCPU-hours."]}}